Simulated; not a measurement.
{"formula": "In4Sn", "space_group": "C2/m", "property": "Mössbauer parameters", "of": {"nucleus": "119Sn"}, "method": {"name": "r²SCAN", "program": "dft", "known_error": "In our tests its isomer shifts missed 27 measured ones by 0.12 mm/s on average, and its splittings were typically a quarter off, and too large for tin(II)."}, "notes": ["The parameters are for atoms at rest. Velocities are for the γ ray of 23.87 keV.", "The isomer shift is against CaSnO₃ or SnO₂, from the density at the nucleus by a straight line that is fitted to the measured shifts of 27 sites. How well it ranks similar crystals hasn't been tested.", "Spin–orbit coupling is left out, which can move the gradients at and beside In and Sn. In our tests it moved some heavy elements' by next to nothing, and Bi's in Bi₂Se₃ by over half.", "The remaining notes are on the crystal's structure and ground state.", "r²SCAN puts grey tin, the reference for Sn, about 0.1 eV per atom too far below white tin, the metal (against the real difference in Mehl et al., arXiv:2010.07168). So a metal's formation energy can be about 0.1 eV too high for each Sn atom, as our fit to measured intermetallics also finds, with a wide scatter. That changes its energy above the hull only where elemental Sn is a competing phase."], "caution": "Some of these results are doubtful; see the notes after them.", "values": {"sites": {"Sn": {"isomer_shift_mm_per_s": 2.88, "quadrupole_splitting_mm_per_s": null}}}, "structure": {"cell": {"a": 5.67, "b": 3.421, "c": 13.698, "beta": 91.51}, "sites": [["In", "4i", 0.2123, 0, 0.6001], ["In", "4i", 0.4452, 0, 0.2011], ["Sn", "2a", 0, 0, 0]], "relaxed_in": "r²SCAN", "starting_structure": "a guess, made by putting other elements into another crystal's structure, and relaxing or resizing it with learned potentials"}, "ground_state": {"method": "r²SCAN", "program": "dft", "energy_above_hull_meV_per_atom": 47, "magnetic_order": "none"}, "notes_on_the_results": {"notes": ["At Sn the quadrupole splitting comes out as 0.29 mm/s in size. That isn't given as a value, since a coarser mesh of k-points changes it by 0.09 mm/s."]}, "run_times": {"this_property": ["r²SCAN single point with electric field gradients, 2 runs (5 atoms): 12 s (1,440 k-points) and 17 s (3,072 k-points) on 16 vCPUs (AMD EPYC)."]}}